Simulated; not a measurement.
{"formula": "CrTa3Se6", "space_group": "P6_322", "property": "Bader charges", "method": {"name": "r²SCAN, with Bader's analysis of the density", "program": "our DFT code", "known_error": "In our tests on over 100 crystals, our DFT code's and VASP's mean charges of an element differed by 0.01 e in the median, and by about 0.3 e at most, in perchlorates, where our DFT code's match a calculation with all the electrons."}, "notes": ["A Bader charge is not an oxidation state: in a salt it's usually smaller, and in an alloy it also counts how the atoms share the space.", "Our own script averages the atoms' charges, and gives any maximum of the density on a bond between two like atoms of a non-metal or metalloid to those atoms.", "Electrons between the atoms, as in an electride, count as an atom's unless the density has a maximum there.", "The values leave out spin–orbit coupling.", "The remaining notes are on the crystal's structure and ground state.", "Without a U, r²SCAN can turn an insulating sulfide or selenide with moments into a metal, as r²SCAN did GaV₄S₈ in our tests, though most such metals had no gap in HSE06 either.", "r²SCAN can give a metal moments that are too large, or that the real one lacks, and can choose the wrong order."], "values": {"mean_charges_e": {"Cr": 1.17, "Ta": 1.48, "Se": -0.93}, "mean_basin_volumes_Å3": {"Cr": 11.2, "Ta": 14.6, "Se": 24.6}}, "structure": {"cell": {"a": 6.006, "c": 12.948}, "sites": [["Cr", "2c", "1/3", "2/3", 0.25], ["Ta", "2a", 0, 0, 0], ["Ta", "4f", "1/3", "2/3", 0.5007], ["Se", "12i", 0.0037, 0.3331, 0.8713]], "relaxed_in": "r²SCAN", "starting_structure": "a calculated one from the Materials Project"}, "ground_state": {"method": "r²SCAN", "program": "our DFT code", "energy_above_hull_meV_per_atom": 0, "magnetic_order": "ferromagnetic"}, "run_times": {"this_property": ["Our DFT code, r²SCAN single point with Bader charges (20 atoms, 256 k-points, spin-polarised): 2.5 min on 16 vCPUs (AMD EPYC)."]}}